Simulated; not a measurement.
{"formula": "TeS", "space_group": "P2_12_12_1", "property": "phonon spectrum", "method": {"name": "harmonic phonons by finite displacements in r²SCAN+rVV10", "program": "The DFT code for the forces and phonopy 4.13 for the dynamical matrices, with our own scripts for the force constants, their interpolation and the sums", "known_error": "In our tests of r²SCAN on insulators without moments, the highest optical frequency at Γ, without any longitudinal shift, was typically 1.3% from the measured one (91 crystals) and the entropy at 298 K 1.2% (62), with nine in ten within about 6 and 4%, but one soft polar mode was 30% too low. Those tests had phonopy's usual interpolation, and not this one, which hasn't been tested against measurement. It's least sure for the softest sound waves, which it can make too stiff or too soft, and so for the displacements, above all in layers, chains or molecules."}, "notes": ["The force constants are from frozen waves at 8 distinct wavevectors, on a superlattice that is at least 13 Å across.", "The LO–TO splitting is from Born charges and ε∞ found by perturbation theory with r²SCAN.", "The optical frequencies at Γ are without the shift of the longitudinal modes.", "The sums over the modes are given whether or not the crystal survives to each temperature, and leave out anharmonicity and thermal expansion.", "An instability between the calculated wavevectors could be missed, as could a weak one to a uniform strain.", "The Debye temperature is that of a Debye spectrum with the same mean frequency, and can lie far from the usual one, which rests on the sound waves.", "Wavevectors q are in the reciprocal axes of the conventional cell.", "The values leave out spin–orbit coupling.", "The remaining notes are on the crystal's structure and ground state.", "Without spin–orbit coupling, a narrow gap in r²SCAN+rVV10 of a compound of Sb, Te, Hg or Tl can be too wide as well as too narrow."], "structure": {"cell": {"a": 6.625, "b": 7.472, "c": 10.434}, "sites": [["Te", "4a", 0.2208, 0.0375, 0.3925], ["Te", "4a", 0.2554, 0.3637, 0.6928], ["S", "4a", 0.0764, 0.5583, 0.552], ["S", "4a", 0.1279, 0.0796, 0.6133]], "relaxed_in": "r²SCAN+rVV10", "starting_structure": "a calculated one from the Alexandria database"}, "values": {"has_imaginary_modes": false, "highest_frequency_cm-1": 346, "optical_frequencies_at_gamma_cm-1": [27, 34, 36, 40, 42, 44, 47, 47, 55, 60, 66, 68, 70, 74, 80, 83, 88, 101, 110, 110, 113, 117, 123, 123, 127, 158, 163, 164, 171, 222, 226, 231, 231, 290, 290, 293, 294, 298, 301, 326, 329, 339, 341, 341, 344], "highest_longitudinal_frequency_at_gamma_cm-1": 345, "frequencies_at_zone_boundary_cm-1": {"q = (0, 1/2, 1/2)": [13, 13, 18, 18, 34, 34, 38, 38, 48, 48, 59, 59, 60, 60, 67, 67, 80, 80, 85, 85, 106, 106, 108, 108, 121, 121, 127, 127, 158, 158, 166, 166, 222, 222, 231, 231, 290, 290, 291, 291, 315, 315, 319, 319, 340, 340, 344, 344], "q = (0, 1/2, 0)": [17, 17, 24, 24, 29, 29, 35, 35, 42, 42, 57, 57, 65, 65, 70, 70, 75, 75, 88, 88, 102, 102, 111, 111, 121, 121, 124, 124, 158, 158, 167, 167, 223, 223, 231, 231, 290, 290, 293, 293, 300, 300, 328, 328, 341, 341, 344, 344], "q = (0, 0, 1/2)": [18, 18, 21, 21, 33, 33, 38, 38, 44, 44, 53, 53, 66, 66, 68, 68, 78, 78, 88, 88, 103, 103, 111, 111, 116, 116, 129, 129, 161, 161, 167, 167, 224, 224, 231, 231, 291, 291, 292, 292, 315, 315, 317, 317, 341, 341, 344, 344], "q = (1/2, 1/2, 0)": [22, 22, 24, 24, 40, 40, 46, 46, 56, 56, 58, 58, 68, 68, 69, 69, 77, 77, 82, 82, 95, 95, 103, 103, 127, 127, 130, 130, 157, 157, 165, 165, 250, 250, 250, 250, 289, 289, 292, 292, 301, 301, 329, 329, 343, 343, 346, 346], "q = (1/2, 0, 0)": [22, 22, 30, 30, 33, 33, 47, 47, 55, 55, 60, 60, 63, 63, 73, 73, 76, 76, 86, 86, 95, 95, 101, 101, 126, 126, 131, 131, 158, 158, 168, 168, 249, 249, 253, 253, 289, 289, 292, 292, 301, 301, 328, 328, 342, 342, 345, 345], "q = (1/2, 0, 1/2)": [22, 22, 25, 25, 38, 38, 48, 48, 57, 57, 61, 61, 64, 64, 68, 68, 79, 79, 85, 85, 97, 97, 99, 99, 128, 128, 130, 130, 162, 162, 163, 163, 249, 249, 253, 253, 289, 289, 290, 290, 315, 315, 317, 317, 344, 344, 344, 344], "q = (1/2, 1/2, 1/2)": [29, 29, 29, 29, 38, 38, 38, 38, 58, 58, 58, 58, 69, 69, 69, 69, 81, 81, 81, 81, 99, 99, 99, 99, 129, 129, 129, 129, 160, 160, 160, 160, 250, 250, 250, 250, 290, 290, 290, 290, 317, 317, 317, 317, 344, 344, 344, 344]}, "dispersion_cm-1": {"(ζ, 0, 0)": {"ζ = 0": [0, 0, 0, 27, 34, 36, 40, 44, 44, 47, 47, 55, 65, 66, 68, 72, 74, 80, 83, 88, 101, 110, 113, 117, 117, 123, 123, 130, 158, 163, 165, 171, 222, 231, 231, 258, 290, 290, 294, 294, 298, 301, 326, 329, 339, 341, 341, 345], "ζ = 1/4*": [13, 17, 30, 33, 36, 39, 44, 46, 47, 54, 54, 58, 63, 66, 66, 71, 75, 77, 80, 88, 98, 105, 107, 111, 117, 126, 127, 132, 157, 161, 165, 170, 237, 239, 243, 257, 290, 290, 293, 293, 299, 302, 326, 329, 341, 342, 343, 345], "ζ = 1/2": [22, 22, 30, 30, 33, 33, 47, 47, 55, 55, 60, 60, 63, 63, 73, 73, 76, 76, 86, 86, 95, 95, 101, 101, 126, 126, 131, 131, 158, 158, 168, 168, 249, 249, 253, 253, 289, 289, 292, 292, 301, 301, 328, 328, 342, 342, 345, 345]}, "(0, ζ, 0)": {"ζ = 0": [0, 0, 0, 27, 34, 37, 40, 42, 44, 47, 47, 55, 60, 66, 69, 70, 74, 80, 83, 88, 101, 110, 111, 114, 117, 123, 123, 127, 158, 163, 164, 171, 222, 226, 231, 231, 290, 290, 293, 295, 298, 301, 326, 329, 339, 341, 344, 345], "ζ = 1/4*": [11, 15, 18, 24, 28, 32, 39, 41, 42, 43, 55, 57, 62, 67, 69, 69, 73, 79, 85, 89, 100, 107, 110, 113, 118, 122, 123, 127, 157, 161, 165, 170, 222, 225, 231, 232, 290, 290, 293, 294, 299, 301, 327, 329, 340, 341, 344, 345], "ζ = 1/2": [17, 17, 24, 24, 29, 29, 35, 35, 42, 42, 57, 57, 65, 65, 70, 70, 75, 75, 88, 88, 102, 102, 111, 111, 121, 121, 124, 124, 158, 158, 167, 167, 223, 223, 231, 231, 290, 290, 293, 293, 300, 300, 328, 328, 341, 341, 344, 344]}, "(0, 0, ζ)": {"ζ = 0": [0, 0, 0, 27, 34, 36, 40, 42, 45, 47, 47, 55, 60, 66, 68, 70, 74, 80, 83, 88, 101, 110, 111, 113, 117, 123, 123, 127, 158, 164, 164, 171, 222, 226, 231, 231, 290, 290, 293, 294, 301, 304, 326, 329, 341, 341, 342, 344], "ζ = 1/4*": [10, 11, 17, 26, 32, 36, 39, 40, 44, 45, 48, 58, 61, 68, 68, 69, 75, 81, 84, 89, 102, 108, 110, 113, 115, 120, 126, 129, 159, 163, 165, 170, 223, 226, 231, 231, 290, 291, 292, 293, 306, 308, 323, 326, 341, 341, 343, 344], "ζ = 1/2": [18, 18, 21, 21, 33, 33, 38, 38, 44, 44, 53, 53, 66, 66, 68, 68, 78, 78, 88, 88, 103, 103, 111, 111, 116, 116, 129, 129, 161, 161, 167, 167, 224, 224, 231, 231, 291, 291, 292, 292, 315, 315, 317, 317, 341, 341, 344, 344]}}, "density_of_states": {"bin_width_cm-1": 20, "percent_of_modes": [2, 11, 11, 13, 6, 8, 7, 3, 5, 0, 0, 4, 4, 0, 9, 5, 3, 8]}, "mean_frequency_cm-1": 154, "mean_frequency_by_element_cm-1": {"Te": 95, "S": 213}, "debye_temperature_of_the_mean_frequency_K": 295, "widest_gap_cm-1": 51, "branch_groups": [{"branches": 28, "range_cm-1": [0, 132], "kinetic_energy_percent": {"Te": 74, "S": 26}}, {"branches": 4, "range_cm-1": [156, 171], "kinetic_energy_percent": {"S": 76, "Te": 24}}, {"branches": 4, "range_cm-1": [222, 258], "kinetic_energy_percent": {"S": 89, "Te": 11}}, {"branches": 8, "range_cm-1": [288, 329], "kinetic_energy_percent": {"S": 84, "Te": 16}}, {"branches": 4, "range_cm-1": [339, 346], "kinetic_energy_percent": {"S": 84, "Te": 16}}], "zero_point_energy_meV_per_atom": 28.6, "vibrational_free_energy_meV_per_atom": {"50 K": 27, "100 K": 19, "200 K": -7, "298 K": -45, "600 K": -202, "1000 K": -471}, "vibrational_entropy_J_per_K_mol_atoms": {"50 K": 9.0, "100 K": 18.5, "200 K": 32.0, "298 K": 41.1, "600 K": 57.9, "1000 K": 70.5}, "isochoric_heat_capacity_J_per_K_mol_atoms": {"50 K": 10.9, "100 K": 16.8, "200 K": 21.8, "298 K": 23.4, "600 K": 24.5, "1000 K": 24.8}, "isochoric_specific_heat_at_298_K_J_per_g_K": 0.293, "mean_on_site_force_constant_N_per_m": {"Te": 113, "S": 107}, "rms_displacement_along_one_axis_at_298_K_Å": {"Te": 0.175, "S": 0.194}, "rms_displacement_along_one_axis_at_0_K_Å": {"Te": 0.049, "S": 0.066}, "rms_displacement_by_axis_at_298_K_Å": {"Te": {"a": 0.156, "b": 0.193, "c": 0.174}, "S": {"a": 0.187, "b": 0.202, "c": 0.191}}}, "ground_state": {"method": "r²SCAN+rVV10", "program": "dft", "energy_above_hull_meV_per_atom": 95, "magnetic_order": "none"}, "notes_on_the_results": {"notes": ["For the interpolation, each force constant, apart from the dipoles' part, which is summed by Ewald's method, is shared among its pair's periodic images, with weights that fall as the seventh power of their distance, and the shares are then adjusted to meet Born and Huang's conditions of rotational invariance and zero stress. That leaves the modes at the superlattice's own wavevectors as they were calculated.", "The zone's boundary is listed only where a wave doubles the cell. The softest mode there has 79% of its kinetic energy on Te and 21% on S.", "The dispersion's lines are in the reciprocal axes of the conventional cell, and run from Γ up to the wave that doubles the primitive cell. A point with * is interpolated, which is least sure for the lowest branches, and can make a real mode imaginary, or an imaginary one real. At ζ = 0 the longitudinal modes have their shift for that direction.", "The remaining notes are on the crystal's structure and ground state.", "Another structure of this formula, one built by analogy with a form of TeSe, in space group P1, lies 56 meV per atom below the crystal."]}, "run_times": {"this_property": ["r²SCAN+rVV10 single point (16 atoms, 64 k-points): 37 s on 4 vCPUs (AMD EPYC).", "r²SCAN+rVV10 single point, 108 runs: from 13 s (16 atoms, 64 k-points) to 54 s (32 atoms, 32 k-points) on 16 vCPUs, summing to 51 min.", "r²SCAN DFPT permittivity and Born charges with their ground state (16 atoms, 48 k-points, further k-points of its own for the field's response): 51 s on 16 vCPUs (AMD EPYC).", "phonopy, phonon spectrum and thermal properties from given force constants (16 atoms): 3 s on 4 vCPUs (AMD EPYC).", "phonopy, phonon spectrum and thermal properties from given force constants (16 atoms): 19 s on 1 vCPU (Intel Xeon).", "phonopy, phonon density of states from given force constants (16 atoms): 3 s on 1 vCPU (Intel Xeon).", "phonopy, phonon dispersion from given force constants (16 atoms): 1 s on 1 vCPU (Intel Xeon).", "Together these used 14 vCPU-hours."]}}